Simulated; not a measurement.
{"formula": "Ba2MgAg3As4", "space_group": "P-4m2", "property": "Bader charges", "method": {"name": "r²SCAN, with Bader's analysis of the density", "program": "our DFT code", "known_error": "In our tests on over 100 crystals, our DFT code's and VASP's mean charges of an element differed by 0.01 e in the median, and by about 0.3 e at most, in perchlorates, where our DFT code's match a calculation with all the electrons."}, "notes": ["Sites are numbered by element in the order of the structure's list, and are given only where an element's atoms differ by 0.05 e or more.", "A Bader charge is not an oxidation state: in a salt it's usually smaller, and in an alloy it also counts how the atoms share the space.", "Our own script averages the atoms' charges, and gives any maximum of the density on a bond between two like atoms of a non-metal or metalloid to those atoms.", "Electrons between the atoms, as in an electride, count as an atom's unless the density has a maximum there."], "values": {"mean_charges_e": {"Ba": 1.34, "Mg": 1.58, "Ag": -0.1, "As": -0.99}, "charges_of_unlike_sites_e": {"Ag1": -0.14, "Ag2": -0.08, "As1": -0.51, "As2": -0.51, "As3": -1.47}, "mean_basin_volumes_Å3": {"Ba": 26.6, "Mg": 7.2, "Ag": 21.1, "As": 28.4}}, "structure": {"cell": {"a": 4.628, "c": 11.069}, "sites": [["Ba", "2g", 0, 0.5, 0.2602], ["Mg", "1a", 0, 0, 0], ["Ag", "1b", 0.5, 0.5, 0], ["Ag", "2g", 0, 0.5, 0.6232], ["As", "1c", 0.5, 0.5, 0.5], ["As", "1d", 0, 0, 0.5], ["As", "2g", 0, 0.5, 0.8641]], "relaxed_in": "r²SCAN", "starting_structure": "a calculated one from the Alexandria database"}, "ground_state": {"method": "r²SCAN", "program": "our DFT code", "energy_above_hull_meV_per_atom": 41, "magnetic_order": "none"}, "run_times": {"this_property": ["Our DFT code, r²SCAN single point with Bader charges (10 atoms, 384 k-points): 39 s on 4 vCPUs (AMD EPYC)."]}}